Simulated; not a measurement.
{"formula": "CaAsP2", "space_group": "P-1", "property": "electric field gradients and quadrupole couplings", "method": {"name": "r²SCAN", "program": "dft", "known_error": "These runs use's own PAW data, which differ from the ground state's."}, "notes": ["The gradients are for atoms at rest. Vzz is the tensor's principal value of largest size. A coupling is the size of eQVzz/h, for the isotope's tabulated quadrupole moment Q (Stone, IAEA, INDC(NDS)-0833, 2021). A site's number counts its element's sites in the structure's order."], "caution": "Some of these results are doubtful; see the notes after them.", "structure": {"cell": {"a": 5.667, "b": 5.746, "c": 5.797, "alpha": 69.44, "beta": 79.84, "gamma": 75.61}, "sites": [["Ca", "2i", 0.1826, 0.1389, 0.1477], ["As", "2i", 0.3597, 0.6883, 0.8885], ["P", "2i", 0.0972, 0.302, 0.5975], ["P", "2i", 0.4883, 0.3042, 0.513]], "relaxed_in": "r²SCAN", "starting_structure": "a calculated one, made by putting other elements into a structure from the Materials Project or the Crystallography Open Database and relaxing it with the learned potential PET-OMat"}, "values": {"sites": {"Ca": {"Vzz_1e21_V_per_m2": 1.59, "asymmetry": 0.86, "isotope": "43Ca", "quadrupole_coupling_size_MHz": 1.56, "highest_NQR_line_MHz": 0.309}, "As": {"Vzz_1e21_V_per_m2": -30.0, "asymmetry": 0.57, "Vzz_axis": "at 90° to its shortest bond (to P)", "isotope": "75As", "quadrupole_coupling_size_MHz": 225, "highest_NQR_line_MHz": 119}, "P1": {"Vzz_1e21_V_per_m2": -11.6, "asymmetry": 0.72}, "P2": {"Vzz_1e21_V_per_m2": -8.91, "asymmetry": 0.09}}}, "ground_state": {"method": "r²SCAN", "program": "dft", "energy_above_hull_meV_per_atom": 9, "magnetic_order": "none"}, "notes_on_the_results": {"notes": ["By Löwdin's projections in the DFT code, As's p orbital along the axis of Vzz holds 1.56 electrons, and the two across it 1.03 each on average. These counts move charge from anions to cations, so they compare only between sites with like neighbours, and to about 0.03 electron. In our tests such counts followed large changes of a gradient, but not always those of about 10%.", "At Ca, P1 and P2, a coarser mesh of k-points may change the gradient by up to a quarter, or by 0.04 × 10²¹ V/m² where it is small.", "Where the asymmetry is near 1, Vzz's sign and axis say little.", "The remaining notes are on the crystal's structure and ground state.", "The ground state's bands, in r²SCAN, touch or overlap only slightly, and that functional can close a real gap."]}, "run_times": {"this_property": ["r²SCAN single point with electric field gradients (8 atoms, 2,688 k-points): 1.8 min on 16 vCPUs (Intel Xeon).", "r²SCAN single point with electric field gradients on a coarser k-mesh as a check (8 atoms, 1,188 k-points): 4.0 min on 4 vCPUs (Intel Xeon).", "r²SCAN single point (8 atoms, 576 k-points): 16 s on 16 vCPUs (AMD EPYC).", "Together these used 49 vCPU-minutes."]}}